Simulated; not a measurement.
{"formula": "FeTiO3", "space_group": "Cmcm", "property": "relaxed structure and formation energy", "method": {"name": "r²SCAN+U (U = 2.5 eV on Fe and 1.4 eV on Ti)", "program": "dft", "known_error": "On oxides and halides with a U in our tests, it missed measured formation enthalpies by 0.03 eV per atom and volumes by 1% on average. Its competing phases and elements may have used any of our builds. Put on one zero, their energies agreed within 0.13 meV per atom in nine of ten, but about one magnetic run in fifty ended in another state."}, "notes": ["A learned potential took the relaxation's first steps, and DFT finished it. No distortion of lower symmetry was looked for, except any that an order of spins or orbitals brings, so the crystal may be unstable against one.", "The hull is built from a list of measured and predicted phases of these elements, in the same method. Most of those were relaxed by a learned potential and then loosely by DFT, which in a few left the potential's cell as it was.", "The energies of the metals with a U, and of O₂, F₂ and Cl₂, each have a shift that is fitted to measured formation enthalpies.", "A label such as O1 counts that element's sites, in the structure's order.", "The formation energy is relative to Fe's fitted energy, Ti's fitted energy and O₂'s fitted energy.", "Its gap is called direct or indirect in the zone of the magnetic cell, which is twice as large as the crystal's primitive cell and folds its bands.", "In our tests on oxides, the gap in r²SCAN with a U missed measured ones by 0.5 eV on average, and was about as often too wide as too narrow.", "r²SCAN+U can choose the wrong magnetic order, or give one to a crystal that really has none."], "caution": "Some of these results are doubtful; see the notes after them.", "structure": {"cell": {"a": 5.336, "b": 10.399, "c": 5.336}, "sites": [["Fe", "4c", 0, 0.0873, 0.25], ["Ti", "4c", 0, 0.4349, 0.25], ["O", "4c", 0, 0.2695, 0.25], ["O", "8e", 0.2626, 0, 0]], "relaxed_in": "r²SCAN+U (U = 2.5 eV on Fe and 1.4 eV on Ti)", "before_relaxation": {"source": "a calculated one from the Alexandria database", "space_group": "Cmcm", "cell": {"a": 5.397, "b": 10.5, "c": 5.386}, "sites": [["Fe", "4c", 0, 0.087, 0.25], ["Ti", "4c", 0, 0.4358, 0.25], ["O", "4c", 0, 0.2713, 0.25], ["O", "8e", 0.2627, 0, 0]]}}, "values": {"formation_energy_eV_per_atom": -2.516, "energy_above_hull_meV_per_atom": 76, "band_gap_eV": 1.92, "gap_is_direct": false, "least_direct_gap_eV": 1.98, "density_g_per_cm3": 3.4, "volume_Å3_per_atom": 14.8, "magnetic_order": "antiferromagnetic", "kind_of_order_is_decided_in_this_method": true, "net_moment_μB_per_formula_unit": 0.0, "dimensions_of_bonding": 3, "is_polar": false, "nearest_neighbours_Å": {"Ti–O": 1.72, "Fe–O": 1.89}, "neighbours": {"Fe": "5 O (1 at 1.89 and 4 at 2.14 Å) [FeO₅ square pyramid]", "Ti": "5 O (1 at 1.72 and 4 at 1.96 Å) [TiO₅ square pyramid]", "O1": "1 Ti at 1.72 Å and 1 Fe at 1.89 Å (Ti–O–Fe 180°)", "O2": "2 Ti at 1.96 Å and 2 Fe at 2.14 Å"}, "shortest_distances_of_other_pairs_Å": {"Ti–Ti": 2.99, "Fe–Ti": 3.1, "Fe–Fe": 3.23}, "lowest_mixture_of_other_formulas": [{"formula": "FeTi2O5", "space_group": "Cmcm", "share_of_atoms": 0.533, "formation_energy_eV_per_atom": -2.857, "structure_is_from": "the Materials Project"}, {"formula": "Fe2TiO4", "space_group": "P4_3", "share_of_atoms": 0.467, "formation_energy_eV_per_atom": -2.259, "structure_is_by_analogy": true}], "energy_above_that_mixture_meV_per_atom": 62}, "measured": ["Measured on FeTiO3 (ilmenite, R-3): density 4.8 g/cm³ (average for mineral).", "Measured on FeTiO3 (ilmenite, R-3): density 4.72 g/cm³ (from specific gravity).", "Measured on FeTiO3 (ilmenite, R-3): density 4.8 g/cm³ (specific gravity).", "Measured on FeTiO3 (ilmenite, R-3): formation enthalpy -1232 kJ/mol (298 K).", "Measured on FeTiO3 (R-3): formation enthalpy -295.55 kcal/mol (298 K).", "Measured on TiFeO3 (R-3): volume 10.53 Å³/atom (diffraction)."], "notes_on_the_results": {"notes": ["Through its 5 O, Fe shares edges with 2 Fe and 2 Ti, and corners with 5 Ti. Through its 5 O, Ti shares edges with 2 Fe and 2 Ti, and corners with 5 Fe.", "The crystal lies 76 meV per atom above another structure of this formula, one from the Materials Project in space group P-1. That structure has a formation energy of −2.592 eV per atom and 10.6 Å³ per atom, and is listed with 10 atoms in its primitive cell. On its own mesh of k-points, that structure's gap is 1.8 eV in r²SCAN+U (a full calculation may find another magnetic order, and a gap that differs by about 1 eV).", "Occupations of the d shells' natural orbitals, out of 1 for each spin, with U = 2.5 eV on Fe and 1.4 eV on Ti: Fe, majority 1.00, 0.99 × 4 and minority 0.98, 0.09, 0.07, 0.06 × 2; Ti, majority 0.28, 0.26, 0.24 × 2, 0.12 and minority 0.27 × 2, 0.23 × 2, 0.12.", "The electrons with a U may settle in several states, and this is the lowest that a search found in this cell."]}, "run_times": {"relaxation_and_ground_state": ["The learned potential PET-OMat, first guess at the structure, which DFT may not use (10 atoms): 9 s on 4 vCPUs (AMD EPYC).", "r²SCAN+U single point, 18 runs: from 5 s (10 atoms, 36 k-points, light settings) to 29 s (20 atoms, 24 k-points, spin-polarised, light settings) on 4 vCPUs (Intel Xeon), summing to 4.8 min.", "r²SCAN+U single point (20 atoms, 150 k-points, spin-polarised): 13 s on 16 vCPUs (Intel Xeon).", "r²SCAN+U search for the lowest filling of the orbitals, 2 runs (spin-polarised, light settings): 14 s (20 atoms, 8 k-points) and 98 s (10 atoms, 3×3×3 k-mesh) on 4 vCPUs (Intel Xeon).", "r²SCAN+U relaxation (10 atoms, 72 k-points, spin-polarised, 6 steps): 22 s on 4 vCPUs (Intel Xeon).", "r²SCAN+U single point with band energies, 2 runs (20 atoms, 150 k-points, spin-polarised): 14 s (bands at 14 k-points) and 36 s (bands at 72 k-points) on 16 vCPUs (Intel Xeon).", "Together these used 46 vCPU-minutes."]}}